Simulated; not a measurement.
{"formula": "InGa2Sb3", "space_group": "Cc", "property": "point defect", "of": {"defect": "C on Sb's site", "site": ["Sb", "4a", 0.3652, 0.4079, 0.1119]}, "method": {"name": "HSE06 supercell at one k-point, with the atoms held where r²SCAN+rVV10 left them after a search in PBEsol, and corrected for its size", "program": "VASP 6.6.1, with our DFT code for the band gap and the permittivities, and pydefect 0.10.1 for the correction", "known_error": "Only two deep acceptors' levels were checked, which were 0.06 and 0.13 eV deeper than measured."}, "notes": ["Only the nearest neighbours are listed, so longer bonds may be left out.", "A shallow level's depth isn't the hybrid's own, since the model takes its mass and permittivity from the study in r²SCAN.", "The remaining notes are on the crystal's structure and ground state.", "The ground state's two gaps alone don't show whether spin–orbit coupling has inverted the bands.", "With spin–orbit coupling a gap in r²SCAN+rVV10 is usually too narrow, unless the bands are inverted, so it needn't be nearer the real one than the gap without."], "caution": "Some of these results are doubtful; see the notes after them.", "structure": {"cell": {"a": 7.64, "b": 13.249, "c": 7.629, "beta": 109.3}, "sites": [["In", "4a", 0, 0.0855, 0], ["Ga", "4a", 0.0002, 0.4168, -0.0002], ["Ga", "4a", 0.4995, 0.246, 0.9993], ["Sb", "4a", 0.3652, 0.4079, 0.1119], ["Sb", "4a", 0.3684, 0.2412, 0.6294], ["Sb", "4a", 0.3898, 0.0817, 0.1312]], "relaxed_in": "r²SCAN+rVV10", "starting_structure": "a calculated one from the Alexandria database"}, "values": {"host_band_gap_eV": 0.64, "stable_charges": [0, -1], "transition_levels": [{"charges": "0/-1", "above_valence_band_eV": 0.01, "below_conduction_band_eV": 0.63, "kind": "shallow acceptor"}]}, "ground_state": {"method": "r²SCAN+rVV10", "program": "our DFT code", "energy_above_hull_meV_per_atom": 7, "magnetic_order": "none"}, "notes_on_the_results": {"notes": ["Charges from +1 to −1 were calculated, in a supercell of 48 atoms whose images lie 11.7 Å apart. There, at one mean-value k-point, away from Γ, VASP relaxed nine defect structures with PBEsol, and then, with r²SCAN+rVV10, the best at each charge that the defect held. A relaxation stops, often at its first step in the second functional, once it is predicted to gain under 4 meV more in the first or 8 meV in the second, and that gain is counted. One that runs out of steps may have up to 50 meV left. The size correction (after Kumagai and Oba) uses a static permittivity of 14.4 to 15.1 by axis, from our DFT code's perturbation theory with r²SCAN. That functional gives this crystal a direct gap of only 0.32 eV, so the permittivity is a rough one, from a coarse k-mesh that avoids the points of high symmetry. Of three sites it is on the one that is lowest at a charge of −1, by 0.08 and 0.09 eV in PBEsol. Its other charges were started only there, and on another site its levels may differ.", "VASP then ran HSE06 on two of the defect's structures and on the perfect cell, with the atoms held. Those are the states that were stable in r²SCAN or might become so, and the hybrid hasn't tested any other charge. The valence-band top is the perfect cell's highest level, moved by r²SCAN's step from its k-point to the true top, and the gap of 0.6 eV is HSE06's by our DFT code. These values leave out spin–orbit coupling, which narrows the ground state's gap by 0.22 eV.", "As the Fermi level rises through the gap, the defect's charge goes from 0 to −1. (0/−1) is shallow: no deeper state of its hole was found, and a hydrogen-like model with a calculated band mass of 0.24 free-electron masses binds it by roughly 0.015 eV. No positive state was found to be stable in the gap.", "Counting from the valence-band top, the study from r²SCAN+rVV10's energies, in the same gap, has (0/−1) shallow, about 0.015 eV from the valence-band top by a hydrogen-like model.", "At a charge of −1, it has 2 Ga at 2.04 Å and 2 In at 2.26 to 2.29 Å, where Sb had 2 Ga at 2.64 Å and 2 In at 2.80 Å.", "In HSE06 some of the charge is in a band at a charge of 0, so that state is left out.", "These further numbers aren't settled. A state at a charge of 0 isn't counted, since some of the charge is in a band. If it is counted, then by HSE06's own states, at 0 and −1, (0/−1) lies 0.08 eV above the valence-band top. The energy of so spread a hole depends on the cell. At its one k-point, the perfect crystal's highest filled level lies 0.13 eV below the valence-band top, and the hole gains up to 0.09 eV by exchange with itself.", "The remaining notes are on the crystal's structure and ground state.", "In r²SCAN+rVV10, a gap as narrow as this crystal's is often half the real one, or less."]}, "run_times": {"this_property": ["Our DFT code, r²SCAN single point, 2 runs (12 atoms): 6 s (3×3×3 k-mesh) and 38 s (5×5×5 k-mesh) on 4 vCPUs.", "Our DFT code, r²SCAN single point with band energies, 4 runs (12 atoms, 4×4×4 k-mesh): from 13 s (bands at 4 k-points) to 68 s (bands at 94 k-points) on 4 vCPUs, summing to 1.9 min.", "Our DFT code, HSE06 single point with band energies (12 atoms, 36 k-points, bands at 1 k-point): 3.6 min on 16 vCPUs (Intel Xeon).", "Our DFT code, r²SCAN DFPT permittivity and Born charges with their ground state (12 atoms, 3×3×3 k-mesh): 8.5 min on 4 vCPUs (AMD EPYC 9R45).", "Our DFT code, r²SCAN DFPT Γ-point phonons with their ground state (12 atoms, 3×3×3 k-mesh): 3.0 min on one H100 GPU.", "pydefect, finite-size charge corrections, 9 runs: 2 to 3 s each on 4 vCPUs (AMD EPYC), summing to 19 s.", "Its runs, timed or not, include those on the perfect crystal, and the semilocal search for the defect's structures."]}}